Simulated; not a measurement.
{"material": "amorphous SiO₂/largely crystalline HfO₂ with an oxide layer of 50% Ge and 50% Mo", "family": "dipole layers between amorphous silica and largely crystalline hafnia", "design": {"dopant": "Mo", "codopant": "Ge", "share": 50}, "added_cations_1e14_per_cm2": {"Ge": 3.63, "Mo": 3.63}, "method": "Learned potentials made this structure. NEP89 quenched the two films, and PET-MAD relaxed them, and then, with every mass set to 25 u, melted the middle of the stack at 5000 K, held it at 3200 K for 4.5 ps, cooled it to 1400 K in 9 ps and then to 100 K, and relaxed it. r²SCAN at 500 eV (PAW, Γ point, dipole correction) then relaxed it for up to 12 steps, towards 0.12 eV/Å. Atoms tagged 0 stayed where the potentials put them, and those tagged 2 moved as one body. The undoped stacks' and crystalline oxides' values were calculated beforehand in the DFT code, with the same PAW files. A threshold shift is the vacuum step of a blank, which is the same stack with a layer of HfO₂, less this stack's.", "check_against_measurements": "This method missed its check: for six elements, differences between mean shifts were 0.32 V off, where 0.25 was allowed and predicting no change gives 0.44. That supports a large change's direction, and not its size. The other quantities are unchecked. No measured shift was compared for Ge. No measured shift was compared for Mo.", "limits": "There is no silicon channel, gate metal or fixed charge, and the layer was put at the interface by hand. The potentials have no explicit long-range electrostatics. PET-MAD's energies favour large dipoles more than r²SCAN's do, so it probably exaggerates differences between layers. The slab's free faces can set its gap. The melt's height is fixed by an assumed volume for each oxide, which the added thickness mostly repeats.", "note": "This is one small glass. Its step scatters from glass to glass by 0.6 to 1.2 V, depending on the layer, so only the mean of many is a prediction. A state's shares are as the DFT code divides it among the atoms, and another division would give other shares.", "zero_of_the_shifts": "The blank only adds HfO₂ to HfO₂, which should shift nothing, yet its vacuum step lies 0.26 ± 0.05 V from that of the stack with no layer, for an unknown cause. So the zero of these shifts is unsure by about that much, and those from the blank were mostly more negative than the measured ones.", "threshold_shift_of_all_cells_V": {"mean": -0.362, "standard_error": 0.067, "cells": 127, "mean_from_the_stack_with_no_layer": -0.097}, "r2SCAN": {"vacuum_step_hafnia_less_silica_eV": -0.874, "slab_gap_eV": 2.111, "highest_filled_state_shares": {"O": 0.94, "Si": 0.0, "Hf": 0.05, "Ge": 0.0, "Mo": 0.0}, "lowest_empty_state_shares": {"O": 0.39, "Si": 0.0, "Hf": 0.02, "Ge": 0.01, "Mo": 0.58}, "threshold_shift_V": -0.98, "largest_force_left_eV_per_angstrom": 0.108, "dopants": {"Ge": {"effective_coordination_number": 4.2, "oxygen_bond_angstrom": 1.774, "share_of_its_oxygens_on_Si": 0.4, "share_of_its_oxygens_on_Hf": 0.33}, "Mo": {"effective_coordination_number": 3.89, "oxygen_bond_angstrom": 1.773, "share_of_its_oxygens_on_Si": 0.06, "share_of_its_oxygens_on_Hf": 0.5}}, "Si_O_Si_bridges": 44, "oxygens_on_one_Si": 8, "O_O_bonds": 0}, "structure_from_the_learned_potentials": {"cell_angstrom": [10.5, 10.5, 30.0], "elements": "O O O O O O O O O O Si O O Si O Si O Si Si Si O O Si O Si Si O O O O O O O O O Si Si Si Si O O O O Si Si Si Si O O O O O O Si O Si Si Si O Si Si O O O Si O O O O O O O Hf O O Hf O O O Hf Hf O Hf O Hf Hf Hf Hf O Hf O O Hf O O O Hf Hf Hf O O O O O O O O O O O O Hf Hf O Hf Hf O O O Hf O O Hf O O O O O Hf O O O O O O Hf O O Hf O O O O Hf Ge O O Mo Ge O Mo O O O O O O O O Mo O Ge O O Mo O O O Ge O O O", "tags": "0000001010011001100101110011100000010111111100110101001010111010101111111112112222111122112121221122222111122212112212111111212121221221221122221111111111111111111111111111", "positions_angstrom": [[5.554, 1.892, 6.24], [6.562, 4.452, 5.731], [10.26, 9.547, 7.677], [0.335, 1.472, 8.796], [4.855, 10.169, 7.604], [3.696, 0.195, 5.263], [9.796, 4.236, 12.018], [0.95, 10.071, 5.35], [10.056, 8.958, 11.985], [6.982, 8.707, 7.705], [5.445, 3.518, 6.534], [0.932, 10.169, 16.363], [4.313, 0.807, 11.641], [2.313, 3.588, 6.167], [0.058, 5.784, 7.942], [3.724, 6.798, 9.562], [2.491, 5.7, 12.173], [0.138, 5.9, 6.328], [1.889, 1.726, 8.399], [3.005, 7.256, 12.304], [4.656, 7.613, 8.509], [2.193, 6.914, 9.0], [0.544, 3.074, 15.82], [8.111, 3.898, 9.723], [2.177, 0.62, 5.723], [10.296, 10.442, 9.005], [7.279, 4.46, 12.101], [1.68, 0.58, 11.945], [8.619, 2.059, 11.532], [8.821, 9.131, 5.646], [3.919, 3.954, 6.076], [5.776, 3.847, 8.124], [0.394, 7.495, 5.978], [2.238, 0.575, 7.332], [6.264, 9.827, 5.464], [5.652, 0.282, 10.908], [7.304, 8.705, 6.091], [2.874, 1.504, 11.274], [0.844, 6.052, 9.329], [10.396, 6.568, 13.157], [8.862, 0.063, 9.76], [6.403, 5.794, 10.068], [3.68, 7.41, 13.787], [2.636, 4.588, 10.962], [7.601, 5.665, 6.174], [6.919, 4.729, 8.928], [7.884, 0.855, 10.77], [1.958, 8.469, 12.232], [7.612, 5.646, 7.796], [3.815, 5.181, 9.969], [9.173, 5.46, 5.727], [6.502, 1.388, 10.01], [2.057, 3.175, 7.715], [10.387, 9.056, 6.134], [0.894, 9.695, 9.952], [5.102, 0.3, 6.12], [6.968, 5.98, 11.587], [5.566, 8.991, 8.47], [1.289, 4.648, 10.046], [1.021, 9.595, 11.563], [8.462, 3.647, 11.312], [7.103, 7.134, 5.637], [5.886, 6.643, 12.548], [1.957, 2.213, 5.301], [9.808, 7.339, 11.825], [1.336, 4.87, 5.817], [3.91, 7.538, 10.994], [8.242, 6.969, 11.66], [2.838, 3.108, 11.628], [10.474, 6.872, 10.415], [2.842, 1.502, 9.661], [5.506, 9.467, 9.996], [5.049, 3.007, 19.326], [0.034, 4.227, 16.884], [4.743, 9.918, 20.399], [1.294, 7.266, 23.204], [7.613, 9.448, 19.964], [8.291, 6.749, 21.055], [8.294, 5.901, 24.68], [10.044, 4.601, 24.309], [4.796, 2.017, 23.207], [4.796, 5.898, 24.676], [10.083, 5.848, 20.642], [8.34, 1.49, 21.155], [0.982, 3.197, 19.317], [8.473, 8.176, 18.588], [6.542, 9.85, 24.306], [6.547, 4.605, 24.307], [2.051, 4.996, 18.534], [2.642, 0.668, 17.244], [6.542, 8.377, 22.914], [1.14, 4.505, 20.925], [1.293, 2.015, 23.208], [1.309, 7.062, 21.09], [1.293, 8.706, 24.729], [8.292, 0.648, 24.684], [4.72, 8.309, 19.233], [10.121, 0.594, 20.51], [10.042, 9.852, 24.307], [3.045, 3.127, 22.923], [10.044, 3.127, 22.921], [8.291, 8.707, 24.726], [4.797, 3.458, 24.734], [6.983, 4.088, 19.865], [2.878, 9.497, 18.583], [4.829, 7.191, 21.061], [3.0, 3.085, 19.868], [4.79, 0.648, 24.679], [10.044, 8.377, 22.917], [3.044, 8.378, 22.917], [1.508, 1.198, 18.831], [8.293, 7.265, 23.202], [2.88, 5.446, 20.635], [1.908, 2.408, 16.385], [4.793, 7.266, 23.202], [3.045, 4.601, 24.309], [1.098, 1.92, 21.079], [1.295, 5.897, 24.678], [4.896, 3.813, 17.329], [6.45, 5.94, 20.569], [6.5, 7.219, 19.029], [9.578, 4.304, 19.493], [1.276, 8.489, 19.516], [4.342, 2.927, 14.674], [8.295, 3.458, 24.734], [5.544, 5.54, 15.055], [10.041, 5.849, 22.722], [8.516, 6.572, 17.213], [8.294, 2.015, 23.209], [4.724, 4.832, 20.21], [1.293, 3.455, 24.737], [3.036, 0.6, 22.723], [9.879, 1.888, 15.799], [3.044, 5.85, 22.723], [10.04, 0.599, 22.724], [3.014, 0.804, 20.341], [4.793, 8.706, 24.73], [6.541, 0.6, 22.723], [6.606, 0.475, 20.584], [4.902, 1.857, 21.045], [1.291, 0.647, 24.681], [6.546, 5.85, 22.719], [6.547, 3.128, 22.92], [3.042, 9.853, 24.307], [10.024, 4.907, 13.634], [4.027, 10.403, 15.805], [9.489, 9.957, 14.408], [4.409, 4.248, 15.702], [8.884, 5.002, 16.638], [4.098, 1.345, 18.441], [5.698, 9.832, 16.004], [8.64, 9.502, 16.998], [4.181, 7.163, 17.158], [6.805, 1.801, 19.01], [1.389, 7.485, 17.098], [10.073, 9.553, 19.198], [8.748, 4.985, 14.846], [6.111, 8.376, 14.892], [10.174, 7.142, 19.143], [2.624, 6.349, 17.376], [0.7, 3.807, 14.362], [5.342, 7.027, 14.12], [9.652, 1.963, 18.984], [6.754, 0.603, 15.66], [9.743, 0.014, 15.96], [2.812, 5.149, 15.868], [1.494, 9.9, 20.867], [3.0, 7.068, 19.281], [8.208, 3.087, 18.965], [7.905, 3.706, 17.309], [5.819, 9.4, 17.71], [6.987, 10.462, 11.844]]}, "structure_after_r2SCAN": {"cell_angstrom": [10.5, 10.5, 30.0], "elements": "O O O O O O O O O O Si O O Si O Si O Si Si Si O O Si O Si Si O O O O O O O O O Si Si Si Si O O O O Si Si Si Si O O O O O O Si O Si Si Si O Si Si O O O Si O O O O O O O Hf O O Hf O O O Hf Hf O Hf O Hf Hf Hf Hf O Hf O O Hf O O O Hf Hf Hf O O O O O O O O O O O O Hf Hf O Hf Hf O O O Hf O O Hf O O O O O Hf O O O O O O Hf O O Hf O O O O Hf Ge O O Mo Ge O Mo O O O O O O O O Mo O Ge O O Mo O O O Ge O O O", "tags": "0000001010011001100101110011100000010111111100110101001010111010101111111112112222111122112121221122222111122212112212111111212121221221221122221111111111111111111111111111", "positions_angstrom": [[5.554, 1.892, 6.24], [6.562, 4.452, 5.731], [10.26, 9.547, 7.677], [0.335, 1.472, 8.796], [4.855, 10.169, 7.604], [3.696, 0.195, 5.263], [9.776, 4.325, 11.973], [0.95, 10.071, 5.35], [10.014, 9.074, 11.915], [6.982, 8.707, 7.705], [5.445, 3.518, 6.534], [1.025, 10.481, 16.198], [4.319, 0.851, 11.621], [2.313, 3.588, 6.167], [0.058, 5.784, 7.942], [3.689, 6.849, 9.554], [2.512, 5.786, 12.209], [0.138, 5.9, 6.328], [1.889, 1.726, 8.399], [2.976, 7.36, 12.3], [4.656, 7.613, 8.509], [2.183, 6.942, 8.94], [0.611, 3.385, 15.723], [8.099, 3.905, 9.723], [2.177, 0.62, 5.723], [10.296, 10.442, 9.005], [7.264, 4.538, 12.092], [1.67, 0.663, 11.929], [8.597, 2.113, 11.548], [8.821, 9.131, 5.646], [3.919, 3.954, 6.076], [5.776, 3.847, 8.124], [0.394, 7.495, 5.978], [2.238, 0.575, 7.332], [6.264, 9.827, 5.464], [5.657, 0.317, 10.886], [7.304, 8.705, 6.091], [2.883, 1.567, 11.268], [0.838, 6.102, 9.316], [10.4, 6.718, 13.051], [8.868, 0.096, 9.766], [6.392, 5.814, 10.034], [3.722, 7.592, 13.731], [2.635, 4.665, 11.0], [7.601, 5.665, 6.174], [6.919, 4.729, 8.928], [7.89, 0.898, 10.774], [1.903, 8.554, 12.269], [7.612, 5.646, 7.796], [3.807, 5.252, 10.001], [9.173, 5.46, 5.727], [6.512, 1.415, 9.988], [2.057, 3.175, 7.715], [10.387, 9.056, 6.134], [0.925, 9.728, 9.939], [5.102, 0.3, 6.12], [6.957, 6.049, 11.54], [5.566, 8.991, 8.47], [1.284, 4.733, 10.092], [1.007, 9.681, 11.557], [8.441, 3.701, 11.317], [7.103, 7.134, 5.637], [5.856, 6.76, 12.444], [1.957, 2.213, 5.301], [9.777, 7.461, 11.735], [1.336, 4.87, 5.817], [3.816, 7.654, 10.954], [8.224, 7.045, 11.587], [2.852, 3.17, 11.622], [10.456, 6.981, 10.339], [2.851, 1.542, 9.657], [5.518, 9.488, 9.991], [5.086, 3.37, 19.161], [0.101, 4.543, 16.779], [4.802, 10.28, 20.19], [1.323, 7.656, 23.019], [7.729, 9.862, 19.8], [8.325, 7.116, 20.857], [8.323, 6.29, 24.495], [10.073, 4.991, 24.124], [4.825, 2.406, 23.022], [4.825, 6.287, 24.492], [10.126, 6.225, 20.467], [8.375, 1.92, 20.962], [1.04, 3.562, 19.146], [8.532, 8.542, 18.405], [6.571, 10.239, 24.121], [6.576, 4.994, 24.122], [2.173, 5.342, 18.335], [2.73, 1.014, 17.089], [6.572, 8.767, 22.73], [1.221, 4.915, 20.714], [1.322, 2.405, 23.024], [1.35, 7.465, 20.907], [1.322, 9.096, 24.544], [8.321, 1.038, 24.499], [4.758, 8.678, 19.021], [10.143, 0.959, 20.315], [10.071, 10.241, 24.122], [3.074, 3.516, 22.738], [10.073, 3.517, 22.736], [8.32, 9.096, 24.542], [4.826, 3.847, 24.549], [7.012, 4.444, 19.752], [2.93, 9.864, 18.39], [4.83, 7.55, 20.863], [3.047, 3.39, 19.71], [4.82, 1.037, 24.494], [10.073, 8.766, 22.732], [3.073, 8.768, 22.732], [1.562, 1.558, 18.65], [8.322, 7.655, 23.017], [2.939, 5.894, 20.451], [2.0, 2.755, 16.241], [4.822, 7.655, 23.018], [3.074, 4.991, 24.124], [1.101, 2.299, 20.895], [1.324, 6.286, 24.493], [4.962, 4.098, 17.153], [6.478, 6.314, 20.387], [6.556, 7.623, 18.866], [9.612, 4.652, 19.37], [1.319, 8.875, 19.318], [4.476, 3.289, 14.46], [8.324, 3.848, 24.549], [5.684, 5.876, 15.013], [10.07, 6.238, 22.537], [8.58, 6.902, 17.059], [8.323, 2.404, 23.024], [4.74, 5.249, 19.904], [1.322, 3.844, 24.552], [3.066, 0.989, 22.538], [9.945, 2.204, 15.718], [3.073, 6.24, 22.538], [10.069, 0.988, 22.539], [3.056, 1.185, 20.175], [4.823, 9.095, 24.545], [6.57, 0.989, 22.538], [6.653, 0.842, 20.417], [4.951, 2.22, 20.873], [1.32, 1.036, 24.496], [6.575, 6.239, 22.534], [6.576, 3.518, 22.735], [3.072, 10.242, 24.122], [10.023, 5.081, 13.541], [4.104, 10.777, 15.604], [9.65, 10.366, 14.194], [4.501, 4.574, 15.541], [8.932, 5.312, 16.53], [4.167, 1.692, 18.264], [5.762, 10.177, 15.787], [8.702, 9.81, 16.765], [4.236, 7.532, 16.988], [6.838, 2.163, 18.848], [1.428, 7.788, 16.881], [10.134, 9.934, 18.963], [8.762, 5.205, 14.75], [6.152, 8.706, 14.671], [10.229, 7.513, 18.964], [2.687, 6.683, 17.165], [0.762, 4.069, 14.252], [5.407, 7.296, 14.006], [9.7, 2.321, 18.804], [6.839, 0.922, 15.417], [9.848, 0.334, 15.788], [2.907, 5.474, 15.662], [1.518, 10.284, 20.669], [3.014, 7.462, 19.065], [8.243, 3.428, 18.858], [7.938, 4.049, 17.208], [5.893, 9.759, 17.498], [6.981, 10.505, 11.835]]}, "run_times": ["melt and quench of 2 cells with the learned potential PET-MAD, 64 runs (172 atoms): 2,213 to 8,244 s each on 4 vCPUs (AMD EPYC, Intel Xeon).", "r²SCAN relaxation, 128 runs (172 atoms): 115 to 1,035 s each on 16 vCPUs (AMD EPYC, Intel Xeon).", "HSE06 single point, 4 runs (172 atoms): 483 to 725 s each on 16 vCPUs (AMD EPYC, Intel Xeon)."]}